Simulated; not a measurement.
{"formula": "Li5SbS3I2", "space_group": "Pnnm", "property": "refractive index and optical absorption", "method": {"name": "r²SCAN by independent particles, moved to HSE06's gap, without excitons, local fields, phonons or spin–orbit coupling", "program": "dft", "known_error": "In our tests on 54 crystals with direct gaps over 1.2 eV, it missed the refractive index measured below the gap by 3% on average, while Abbe numbers were about a quarter too high, and absorption near the edge was often only half the measured."}, "notes": ["If p, d or f levels of Sb and I form a band edge, spin–orbit coupling mixes them, which can brighten a weak or forbidden transition, though not one that parity forbids, and can shrink the spread between polarisations.", "The onsets share the error of HSE06's gap. In our tests on 150 semiconductors to which it gave 1 to 4 eV, HSE06 missed the measured gap by 0.3 eV on average, and was up to about 1 eV too narrow in ionic ones.", "The remaining notes are on the crystal's structure and ground state.", "The gap in r²SCAN is typically 20 to 30% too narrow, by our tests."], "caution": "The crystal's structure or ground state is in some doubt; see the notes after the results.", "structure": {"cell": {"a": 10.453, "b": 13.536, "c": 7.539}, "sites": [["Li", "4g", 0.1878, 0.0386, 0], ["Li", "8h", 0.0611, 0.4026, 0.231], ["Li", "8h", 0.2016, 0.748, 0.2509], ["Sb", "4g", 0.2999, 0.5052, 0], ["S", "4g", 0.2008, 0.3404, 0], ["S", "8h", 0.1715, 0.5671, 0.2481], ["I", "4g", 0.0572, 0.8582, 0], ["I", "4g", 0.4275, 0.7627, 0]], "relaxed_in": "r²SCAN", "starting_structure": "a measured one from the Crystallography Open Database"}, "values": {"refractive_index_at_long_wavelengths": 2.07, "electronic_permittivity": 4.27, "refractive_index_at_589_nm": 2.15, "refractive_index_at_589_nm_by_polarisation": {"along a": 2.1, "along b": 2.19, "along c": 2.17}, "birefringence_at_long_wavelengths": 0.074, "birefringence_at_589_nm": 0.089, "abbe_number": 17, "onset_of_direct_absorption_at_1_per_μm_eV": 3.51, "onset_above_band_gap_eV": 0.09, "onset_of_direct_absorption_at_10_per_μm_eV": 4.27, "direct_absorption_at_589_nm_per_μm": 0, "efficiency_of_an_ideal_solar_cell_0.5_μm_thick_by_direct_absorption_percent": 1.2}, "ground_state": {"method": "r²SCAN", "program": "dft", "energy_above_hull_meV_per_atom": 0, "magnetic_order": "none"}, "notes_on_the_results": {"notes": ["Every transition is moved up by 0.47 eV, which makes the least direct gap 3.41 eV, as in HSE06. That is also its band gap.", "The transition across r²SCAN's least direct gap, at Γ, is weak: its Kane energy 2|p|²/m is 0.75 eV, as a mean over polarisations (0.71 along a, 1.5 along b and 0.00 along c). That is summed over the 2 transitions within about 0.03 eV of the lowest. The first transition at that point whose mean Kane energy is 1 eV or more lies 0.87 eV higher.", "Some polarisation reaches 1 per μm at 3.45 eV, and at 4.02 eV all of them do, a spread of 0.57 eV. By axis, it is first reached at 3.48 eV along a, 3.45 eV along b and 4.02 eV along c.", "Up to 10 eV, the mean ε₂, smoothed by 0.1 eV, has peaks of 4.7 at 5.3 eV and 7.8 at 7.8 eV.", "The remaining notes are on the crystal's structure and ground state.", "The competing phase LiI in space group P6_3mc has its ions in tetrahedra, and isn't the usual form, which is rock salt."]}, "run_times": {"this_property": ["HSE06 single point with band energies (44 atoms, 4 k-points, bands at 6 k-points): 35 s on 32 vCPUs (AMD EPYC).", "r²SCAN single point with independent-particle optics (44 atoms, 16 k-points, 358 bands, k·p interpolation between the k-points): 81 s on 16 vCPUs (AMD EPYC).", "r²SCAN single point with independent-particle optics (44 atoms, 16 k-points, 1 k-point for the optics, 86 empty bands): 30 s on 16 vCPUs (AMD EPYC).", "Together these used 48 vCPU-minutes."]}}